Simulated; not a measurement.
{"formula": "Ti2Ta4C3S3", "space_group": "C2/c", "property": "electric field gradients and quadrupole couplings", "method": {"name": "r²SCAN", "program": "dft", "known_error": "In our tests on 74 crystals, 83 quadrupole couplings of various elements lay typically 10% from the measured ones, and within 25% four times in five, though small ones can be far off."}, "notes": ["The gradients are for atoms at rest. Vzz is the tensor's principal value of largest size. A coupling is the size of eQVzz/h, for the isotope's tabulated quadrupole moment Q (Stone, IAEA, INDC(NDS)-0833, 2021). A site's number counts its element's sites in the structure's order.", "Spin–orbit coupling is left out, which can move the gradients at and beside Ta. In our tests it moved some heavy elements' by next to nothing, and Bi's in Bi₂Se₃ by over half."], "caution": "Some of these results are doubtful; see the notes after them.", "values": {"sites": {"Ti": {"Vzz_1e21_V_per_m2": 1.17, "asymmetry": 0.02, "Vzz_axis": "at 58° to its shortest bond (to C)", "isotope": "49Ti", "quadrupole_coupling_size_MHz": 6.98, "highest_NQR_line_MHz": 1.5}, "Ta1": {"Vzz_1e21_V_per_m2": 6.81, "asymmetry": 0.15, "isotope": "181Ta", "quadrupole_coupling_size_MHz": 522, "highest_NQR_line_MHz": 112}, "Ta2": {"Vzz_1e21_V_per_m2": 6.76, "asymmetry": 0.15, "isotope": "181Ta", "quadrupole_coupling_size_MHz": 518, "highest_NQR_line_MHz": 111}, "C1": {"Vzz_1e21_V_per_m2": 0.64, "asymmetry": 0.36}, "C2": {"Vzz_1e21_V_per_m2": 0.46, "asymmetry": 0.89}, "S1": {"Vzz_1e21_V_per_m2": 3.44, "asymmetry": 0.59, "isotope": "33S", "quadrupole_coupling_size_MHz": 5.76, "highest_NQR_line_MHz": 3.04}, "S2": {"Vzz_1e21_V_per_m2": 3.53, "asymmetry": 0.6, "isotope": "33S", "quadrupole_coupling_size_MHz": 5.92, "highest_NQR_line_MHz": 3.14}}}, "structure": {"cell": {"a": 9.851, "b": 5.695, "c": 11.811, "beta": 106.17}, "sites": [["Ti", "8f", 0.0503, 0.0822, 0.9041], ["Ta", "8f", 0.1147, 0.415, 0.0942], ["Ta", "8f", 0.2195, 0.4175, 0.4058], ["C", "4c", 0.25, 0.25, 0], ["C", "8f", 0.0817, 0.2455, 0.5], ["S", "4e", 0, 0.5868, 0.25], ["S", "8f", 0.1649, 0.0818, 0.2499]], "relaxed_in": "r²SCAN", "starting_structure": "a calculated one from the Open Quantum Materials Database"}, "ground_state": {"method": "r²SCAN", "program": "dft", "energy_above_hull_meV_per_atom": 51, "magnetic_order": "none"}, "notes_on_the_results": {"notes": ["Among the atoms of Ti, Vzz lies along 2 different directions.", "At Ta1, Ta2, C1, C2, S1 and S2, a coarser mesh of k-points may change the gradient by up to a quarter, or by 0.04 × 10²¹ V/m² where it is small.", "Where the asymmetry is near 1, Vzz's sign and axis say little."]}, "run_times": {"this_property": ["r²SCAN single point with electric field gradients, 2 runs (24 atoms): 34 s (288 k-points) and 95 s (605 k-points) on 16 vCPUs (Intel Xeon)."]}}